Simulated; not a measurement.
{"formula": "Ce2P3N7", "space_group": "C2/c", "property": "band gap", "method": {"name": "HSE06, without phonons or spin–orbit coupling", "program": "dft", "known_error": "We have no test on such magnets, and in our tests on 44 magnetic insulators of 3d metals HSE06 missed the measured gap by 0.7 eV on average."}, "notes": ["The least direct gap is taken within one spin.", "Coordinates of k are in the reciprocal axes of the conventional cell.", "The remaining notes are on the crystal's structure and ground state.", "r²SCAN leaves the 4f electron of trivalent Ce at the Fermi level, which can make an insulator a metal. A partly filled 4f shell has several states in r²SCAN, and a calculation can end in one that is up to 0.1 eV per atom above the lowest.", "r²SCAN can choose the wrong magnetic order, or give one to a crystal that really has none."], "caution": "The crystal's structure or ground state is in some doubt; see the notes after the results.", "values": {"band_gap_eV": 3.12, "gap_type": "indirect", "valence_top_at": "zone-boundary point k = (0, 1, 0)", "conduction_bottom_at": "Γ", "least_direct_gap_eV": 3.2, "least_direct_gap_at": "Γ"}, "structure": {"cell": {"a": 7.816, "b": 10.282, "c": 7.803, "beta": 111.24}, "sites": [["Ce", "8f", 0.2255, 0.0405, 0.4803], ["P", "4e", 0, 0.743, 0.25], ["P", "8f", 0.1134, 0.2738, 0.1336], ["N", "4e", 0, 0.3464, 0.25], ["N", "8f", 0.0281, 0.3491, 0.9299], ["N", "8f", 0.1054, 0.1202, 0.1329], ["N", "8f", 0.177, 0.1621, 0.7723]], "relaxed_in": "r²SCAN", "starting_structure": "a calculated one from the Open Quantum Materials Database"}, "ground_state": {"method": "r²SCAN", "program": "dft", "energy_above_hull_meV_per_atom": 0, "band_gap_eV": 0.76, "magnetic_order": "ferromagnetic", "kind_of_order_is_decided_in_this_method": false}, "notes_on_the_results": {"notes": ["Both edges belong to the majority spin.", "The remaining notes are on the crystal's structure and ground state.", "The magnetic order is undecided, since the lowest states are too close to rank with confidence.", "The gap depends on the order: in r²SCAN and on the same k-points, another state, with a net moment of 1.0 μB per formula unit, has a gap that is 0.09 eV wider."]}, "run_times": {"this_property": ["HSE06 single point with band energies (24 atoms, 24 k-points, bands at 3 k-points, spin-polarised): 16 min on 16 vCPUs (AMD EPYC)."]}}